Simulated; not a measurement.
{"formula": "Sr2EuCu2GaO7", "space_group": "Ima2", "property": "relaxed structure and formation energy", "method": {"name": "r²SCAN", "program": "dft", "known_error": "On oxides and halides in our tests, it missed measured formation enthalpies by 0.07 eV per atom and volumes by 1% on average. Its competing phases and elements may have used any of our builds. Put on one zero, their energies agreed within 0.13 meV per atom in nine of ten, but about one magnetic run in fifty ended in another state."}, "notes": ["A learned potential took the relaxation's first steps, and DFT finished it. No distortion of lower symmetry was looked for, except any that an order of spins or orbitals brings, so the crystal may be unstable against one.", "The hull is built from a list of measured and predicted phases of these elements, in the same method. Most of those were relaxed by a learned potential and then loosely by DFT, which in a few left the potential's cell as it was.", "In our tests the cohesive energies of 22 transition metals missed by 0.4 eV per atom on average, and a compound carries its elements' errors in proportion.", "A label such as O1 counts that element's sites, in the structure's order.", "Our list of phases has no other structure of this formula, so none was compared.", "r²SCAN puts Eu's filled 4f levels too high, which narrows the gap of a compound of divalent Eu or closes it, and its volume can be 5% too small. It also binds trivalent Eu too weakly, by about 0.6 eV for each Eu atom beyond its usual error, in our test against measurement. r²SCAN binds monovalent Cu in oxides too weakly against divalent Cu and the metal, by about 0.1 eV for each Cu atom in our test against measurement. So it makes Cu₂O unstable against CuO and Cu, though the real one is stable.", "Beside the open 4f shell of trivalent Ce, Eu or Yb, the gap in r²SCAN usually opens at the 4f levels, and was 4 to 8 times too narrow in our tests on five oxides.", "r²SCAN can choose the wrong magnetic order, or give one to a crystal that really has none."], "caution": "Some of these results are doubtful; see the notes after them.", "values": {"formation_energy_eV_per_atom": -2.242, "energy_above_hull_meV_per_atom": 0, "cohesive_energy_eV_per_atom": 5.03, "band_gap_eV": 0.21, "gap_is_direct": false, "least_direct_gap_eV": 0.32, "density_g_per_cm3": 6.21, "volume_Å3_per_atom": 13.09, "magnetic_order": "ferrimagnetic", "kind_of_order_is_decided_in_this_method": true, "net_moment_μB_per_formula_unit": 6.0, "dimensions_of_bonding": 3, "is_polar": true, "nearest_neighbours_Å": {"Ga–O": 1.83, "Cu–O": 1.93, "Eu–O": 2.42, "Sr–O": 2.46}, "neighbours": {"Sr": "9 O at 2.46 to 3.13 Å", "Eu": "8 O at 2.42 to 2.47 Å [EuO₈ cube]", "Cu": "5 O (2 at 1.93, 2 at 1.94 and 1 at 2.38 Å) [CuO₅ square pyramid]", "Ga": "4 O (2 at 1.83, 1 at 1.89 and 1 at 1.90 Å) [GaO₄ tetrahedron, angles 103 to 134°]", "O1": "2 Ga at 1.89 and 1.90 Å (124° apart) and 2 Sr at 2.46 Å", "O2 and O3": "2 Cu at 1.93 to 1.94 Å (167 to 171° apart), 2 Eu at 2.42 to 2.47 Å and 2 Sr at 2.74 to 2.79 Å", "O4": "1 Ga at 1.83 Å, 1 Cu at 2.38 Å and 4 Sr at 2.49 to 3.13 Å"}, "shortest_distances_of_other_pairs_Å": {"Eu–Cu": 3.18, "Sr–Cu": 3.21, "Sr–Ga": 3.34, "Ga–Ga": 3.34, "Cu–Cu": 3.38, "Sr–Eu": 3.48, "Sr–Sr": 3.73, "Eu–Eu": 3.85}, "lowest_mixture_of_other_formulas": [{"formula": "SrCuO2", "space_group": "Cmcm", "share_of_atoms": 0.385, "formation_energy_eV_per_atom": -1.941, "structure_is_from": "the Materials Project"}, {"formula": "Sr3Ga4O9", "space_group": "P-1", "share_of_atoms": 0.308, "formation_energy_eV_per_atom": -2.548, "structure_is_from": "the Materials Project"}, {"formula": "Eu2CuO4", "space_group": "I4/mmm", "share_of_atoms": 0.269, "formation_energy_eV_per_atom": -2.476, "structure_is_from": "the Materials Project"}, {"formula": "CuO", "space_group": "C2/c", "share_of_atoms": 0.038, "formation_energy_eV_per_atom": -0.771, "structure_is_from": "the Materials Project"}], "energy_above_that_mixture_meV_per_atom": -15}, "structure": {"cell": {"a": 22.982, "b": 5.494, "c": 5.392}, "sites": [["Sr", "8c", 0.1516, 0.0158, 0], ["Eu", "4a", 0, 0, 0.0028], ["Cu", "8c", 0.0735, 0.5009, 0.0031], ["Ga", "4b", 0.25, 0.5701, 0.9616], ["O", "4b", 0.25, 0.6199, 0.6133], ["O", "8c", 0.0643, 0.2485, 0.2519], ["O", "8c", 0.067, 0.7502, 0.7536], ["O", "8c", 0.1766, 0.0436, 0.5255]], "relaxed_in": "r²SCAN", "before_relaxation": {"source": "a calculated one from the Materials Project", "space_group": "Ima2", "cell": {"a": 23.404, "b": 5.544, "c": 5.436}, "sites": [["Sr", "8c", 0.152, 0.0175, 0], ["Eu", "4a", 0, 0, 0.001], ["Cu", "8c", 0.0748, 0.5012, 0.0019], ["Ga", "4b", 0.25, 0.5718, 0.9636], ["O", "4b", 0.25, 0.6142, 0.6112], ["O", "8c", 0.0651, 0.2484, 0.2506], ["O", "8c", 0.0678, 0.7498, 0.7519], ["O", "8c", 0.1772, 0.0422, 0.5303]]}}, "notes_on_the_results": {"notes": ["Through its 9 O, Sr shares faces with 4 Sr, 1 Eu and 4 Cu, edges with 2 Ga, and corners with 5 Sr, 4 Eu and 2 Ga. Through its 8 O, Eu shares faces with 2 Sr, edges with 4 Eu and 8 Cu, and corners with 8 Sr. Through its 5 O, Cu shares faces with 4 Sr, edges with 4 Eu, and corners with 4 Cu (Cu–O–Cu 167 to 171°) and 1 Ga. Through its 4 O, Ga shares edges with 4 Sr, and corners with 4 Sr, 2 Cu and 2 Ga (Ga–O–Ga 124°).", "The formation energy is relative to fcc Sr (ferromagnetic in r²SCAN, unlike the real metal; the moments lower that metal by about 8 meV per Sr atom), distorted bcc Eu (antiferromagnetic in r²SCAN), fcc Cu, α-Ga and O₂ molecules.", "The relaxed crystal is itself among the listed phases, one from the Materials Project, and the Materials Project or the COD lists a sample in its space group.", "Its Eu has a moment of about 6 μB, which marks it as trivalent, or nearly so. The real trivalent ion has no moment in its ground state, since its orbital moment, which is left out here, cancels its spin. r²SCAN also puts its one empty majority-spin 4f level at or just above the Fermi level, which closes any real gap or makes it far too narrow.", "The band gap runs from the top of the valence bands at a point near k = (0, 0.48, 0) in the minority spin to the bottom of the conduction bands at Γ in the other. The least direct gap within one spin lies at a point near k = (1, 0.46, 0). Here k is in the reciprocal axes of the conventional cell."]}, "run_times": {"relaxation_and_ground_state": ["The learned potential PET-OMat, first guess at the structure, which DFT may not use (26 atoms): 10 s on 4 vCPUs (AMD EPYC).", "r²SCAN single point, 3 runs (26 atoms, 25 k-points, spin-polarised): 38 to 39 s each on 4 vCPUs (AMD EPYC), summing to 1.9 min.", "r²SCAN single point, 26 runs (spin-polarised): from 15 s (26 atoms, 72 k-points, light settings) to 89 s (26 atoms, 135 k-points) on 16 vCPUs (AMD EPYC), summing to 18 min.", "r²SCAN relaxation, 6 runs (26 atoms, spin-polarised): from 51 s (64 k-points, 5 steps) to 2.6 min (147 k-points, 5 steps) on 16 vCPUs (AMD EPYC), summing to 8.7 min.", "r²SCAN single point with band energies, 6 runs (26 atoms, 120 k-points, spin-polarised): from 57 s (bands at 24 k-points) to 2.4 min (bands at 125 k-points) on 16 vCPUs (AMD EPYC), summing to 8.6 min.", "Together these used 9.6 vCPU-hours."]}}